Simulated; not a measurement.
{"formula": "Ca2Cu2As3", "space_group": "Cmcm", "property": "electric field gradients and quadrupole couplings", "method": {"name": "r²SCAN", "program": "dft", "known_error": "In our tests on 74 crystals, 83 quadrupole couplings of various elements lay typically 10% from the measured ones, and within 25% four times in five, though small ones can be far off."}, "notes": ["The gradients are for atoms at rest. Vzz is the tensor's principal value of largest size. A coupling is the size of eQVzz/h, for the isotope's tabulated quadrupole moment Q (Stone, IAEA, INDC(NDS)-0833, 2021). A site's number counts its element's sites in the structure's order."], "structure": {"cell": {"a": 4.17, "b": 20.712, "c": 6.436}, "sites": [["Ca", "4c", 0, 0.0297, 0.25], ["Ca", "4c", 0, 0.8358, 0.25], ["Cu", "8f", 0, 0.3037, 0.558], ["As", "4c", 0, 0.2266, 0.25], ["As", "8f", 0, 0.4173, 0.056]], "relaxed_in": "r²SCAN", "starting_structure": "a calculated one from the Alexandria database"}, "values": {"sites": {"Ca1": {"Vzz_1e21_V_per_m2": 1.73, "asymmetry": 0.32, "isotope": "43Ca", "quadrupole_coupling_size_MHz": 1.71, "highest_NQR_line_MHz": 0.362}, "Ca2": {"Vzz_1e21_V_per_m2": -1.46, "asymmetry": 0.25, "isotope": "43Ca", "quadrupole_coupling_size_MHz": 1.44, "highest_NQR_line_MHz": 0.307}, "Cu": {"Vzz_1e21_V_per_m2": -2.73, "asymmetry": 0.77, "Vzz_axis": "at 18° to its shortest bond (to As)", "isotope": "63Cu", "quadrupole_coupling_size_MHz": 14.5, "highest_NQR_line_MHz": 7.94}, "As1": {"Vzz_1e21_V_per_m2": -6.53, "asymmetry": 0.34, "isotope": "75As", "quadrupole_coupling_size_MHz": 49.1, "highest_NQR_line_MHz": 25.0}, "As2": {"Vzz_1e21_V_per_m2": 25.4, "asymmetry": 0.17, "isotope": "75As", "quadrupole_coupling_size_MHz": 191, "highest_NQR_line_MHz": 95.8}}}, "ground_state": {"method": "r²SCAN", "program": "dft", "energy_above_hull_meV_per_atom": 105, "magnetic_order": "none"}, "notes_on_the_results": {"notes": ["By Löwdin's projections, Cu's d orbitals hold 9.73 electrons, and dxy + dx²−y² − (dxz + dyz)/2 − dz² is −0.01, with z along the axis of Vzz. These counts move charge from anions to cations, so they compare only between sites with like neighbours, and to about 0.03 electron. A positive imbalance makes Vzz more positive, but uneven p orbitals, which aren't counted, often outweigh it.", "At Ca1, Ca2, As1 and As2, a coarser mesh of k-points may change the gradient by up to a quarter, or by 0.04 × 10²¹ V/m² where it is small."]}, "run_times": {"this_property": ["r²SCAN single point with electric field gradients, 2 runs (14 atoms): 12 s (336 k-points) and 31 s (630 k-points) on 16 vCPUs.", "r²SCAN single point (14 atoms, 336 k-points): 31 s on 16 vCPUs (Intel Xeon).", "Together these used 20 vCPU-minutes."]}}